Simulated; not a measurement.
{"formula": "Cs2KTl3Br6", "space_group": "C2/m", "property": "spin–orbit splittings at the band edges", "method": {"name": "r²SCAN with spin–orbit coupling", "program": "dft", "known_error": "In our tests on 11 semiconductors with no atom heavier than tellurium, r²SCAN's split-off energies were typically 5% under the measured ones (in Carrier and Wei, arXiv:cond-mat/0403409), while its gaps are usually too narrow, and its spin splittings have had only one test against measurement (Sakano et al., arXiv:1205.3005)."}, "notes": ["The bands, and so the gap, were made self-consistent with spin–orbit coupling, with no atom moved.", "The crystal has an inversion, which with time reversal keeps every level twofold, so no band's spins are split.", "Coordinates of k are in the reciprocal axes of the conventional cell.", "The remaining notes are on the crystal's structure and ground state.", "Without spin–orbit coupling, the gap in r²SCAN+rVV10 of a halide of Tl or Pb is typically about 10% too narrow.", "With spin–orbit coupling a gap in r²SCAN+rVV10 is usually too narrow, so it needn't be nearer the real one than the gap without."], "caution": "The crystal's structure or ground state is in some doubt; see the notes after the results.", "structure": {"cell": {"a": 19.703, "b": 5.06, "c": 9.088, "beta": 89.87}, "sites": [["Cs", "4i", 0.3169, 0, 0.7528], ["K", "2a", 0, 0, 0], ["Tl", "2c", 0, 0, 0.5], ["Tl", "4i", 0.34, 0, 0.2528], ["Br", "4i", 0.1613, 0, -0.0207], ["Br", "4i", 0.1641, 0, 0.5148], ["Br", "4i", 0.497, 0, 0.2466]], "relaxed_in": "r²SCAN+rVV10", "starting_structure": "a calculated one from the Alexandria database"}, "values": {"r²SCAN_gap_without_the_coupling_eV": 3.68, "r²SCAN_gap_with_the_coupling_eV": 3.39, "valence_top_at": "zone-boundary point k = (0.5, 0.5, 0.5)", "conduction_bottom_at": "zone-boundary point k = (1, 0, 0.5)", "valence_spin_splitting_meV": 0, "valence_spin_splitting_coefficient_α_eV_Å": 0, "conduction_spin_splitting_meV": 0, "conduction_spin_splitting_coefficient_α_eV_Å": 0}, "ground_state": {"method": "r²SCAN+rVV10", "program": "dft", "energy_above_hull_meV_per_atom": 36, "magnetic_order": "none"}, "notes_on_the_results": {"notes": ["Without the coupling, the valence edge at the zone-boundary point k = (0.5, 0.5, 0.5) has three levels within 219 meV. With it, the second pair of levels there lies 32 meV lower than the first, and the third 233 meV lower. The closest fit to one threefold level has a split-off energy of 40 meV. That doesn't count as a value, since unrelated levels can fit so small an energy by chance.", "Without the coupling, the conduction edge isn't a threefold level that lies clear of the other bands, so it gets no split-off energy.", "The remaining notes are on the crystal's structure and ground state.", "The crystal's relaxation moved far from the starting structure."]}, "run_times": {"this_property": ["r²SCAN single point, 2 runs (12 atoms): 20 s (24 k-points) and 29 s (80 k-points) on 4 vCPUs (Intel Xeon).", "r²SCAN single point with band energies (12 atoms, 24 k-points, bands at 42 k-points): 12 s on 16 vCPUs (Intel Xeon).", "r²SCAN single point with band energies (12 atoms, 24 k-points, bands at 17 k-points): 21 s on 4 vCPUs (Intel Xeon).", "r²SCAN+SOC single point with band energies (12 atoms, 24 k-points, with a search for the band edges over many further k-points): 28 s on 16 vCPUs (Intel Xeon).", "Together these used 15 vCPU-minutes."]}}